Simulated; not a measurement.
{"formula": "Sr2AuN", "space_group": "Cmcm", "property": "Seebeck coefficient against doping and temperature", "of": {"carriers": "electrons"}, "method": {"name": "Boltzmann equation at a constant relaxation time, on HSE06's bands with spin–orbit coupling, as our own script fitted them to its levels and r²SCAN's", "program": "The DFT code and BoltzTraP2 26.3.1", "known_error": "In our tests on five undoped semimetals at 300 K, it had the wrong sign in two, and missed the measured coefficients by 8 to 79 μV/K, while it gave another, Fe₂VAl, a false gap of about 1 eV. In later tests with the DFT code on ScAs and WSi₂, whose bands overlap by over 1 eV, it had the right signs, and missed their small coefficients by up to 7 μV/K. In our tests on 16 doped crystals with gaps under 1 eV in r²SCAN, it missed 66 measured coefficients by 20 μV/K in the median, and nine in ten by under 70."}, "notes": ["BoltzTraP2 interpolated the bands from 679 k-points that symmetry leaves distinct, and misses further points near the edges by about 3 meV.", "The undoped values hang on the gap, and the coefficient above all on the assumption that electrons and holes have the same relaxation time.", "Each mass is that of one parabolic band with as many electrons and the same conductivity or Seebeck coefficient. Those are of the electrons alone, and count the undoped crystal's own among them.", "While one sign of carrier conducts, the coefficient depends on how the relaxation time changes with energy, and not on its length. The second set of values has scattering in proportion to the density of states, which in doped crystals missed measurements by more, nearly always falling short, and sometimes had the wrong sign.", "Doping only moves the Fermi level in the static crystal's bands, which is crude at 10²¹ per cm³. Phonon drag and polarons are left out, and whether the crystal can be so doped or so heated isn't calculated."], "caution": "Some of these results are doubtful; see the notes after them.", "structure": {"cell": {"a": 3.751, "b": 19.083, "c": 5.252}, "sites": [["Sr", "4c", 0, 0.1003, 0.25], ["Sr", "4c", 0, 0.2854, 0.25], ["Au", "4c", 0, 0.4602, 0.25], ["N", "4c", 0, 0.6921, 0.25]], "relaxed_in": "r²SCAN", "starting_structure": "a measured one from the Crystallography Open Database"}, "values": {"net_doping_per_cm3": [1e+18, 1e+19, 1e+20, 1e+21], "seebeck_coefficient_microvolt_per_K": {"300 K": [-20, -100, -132, -8], "600 K": [-30, -43, -115, -25], "900 K": [-33, -37, -72, -45]}, "seebeck_coefficient_with_scattering_by_density_of_states_microvolt_per_K": {"300 K": [-53, -97, -84, 1], "600 K": [-55, -62, -100, -16], "900 K": [-53, -56, -79, -33]}, "seebeck_coefficient_by_axis_microvolt_per_K": {"a": {"300 K": [30, -71, -178, -8], "600 K": [-59, -73, -149, -25], "900 K": [-75, -79, -110, -44]}, "b": {"300 K": [145, 67, -156, -73], "600 K": [86, 74, -38, -120], "900 K": [63, 58, 6, -146]}, "c": {"300 K": [-69, -125, -92, -5], "600 K": [-1, -12, -70, -19], "900 K": [24, 20, -14, -39]}}, "conductivity_over_relaxation_time_1e18_per_ohm_m_s": {"300 K": [3.2, 3.6, 15, 78], "600 K": [13, 13, 18, 76], "900 K": [23, 23, 26, 73]}, "conductivity_over_relaxation_time_by_axis_1e18_per_ohm_m_s": {"a": {"300 K": [4.3, 4.3, 20, 180], "600 K": [21, 21, 31, 180], "900 K": [40, 40, 47, 160]}, "b": {"300 K": [0.22, 0.19, 0.59, 2.5], "600 K": [0.84, 0.82, 0.84, 3.6], "900 K": [1.5, 1.5, 1.4, 4.6]}, "c": {"300 K": [5.2, 6.2, 24, 49], "600 K": [17, 18, 22, 50], "900 K": [28, 28, 28, 51]}}, "undoped_seebeck_coefficient_microvolt_per_K": {"300 K": -10, "600 K": -29, "900 K": -32}, "undoped_seebeck_coefficient_with_scattering_by_density_of_states_microvolt_per_K": {"300 K": -47, "600 K": -54, "900 K": -53}, "undoped_seebeck_coefficient_by_axis_microvolt_per_K": {"a": {"300 K": 41, "600 K": -58, "900 K": -75}, "b": {"300 K": 152, "600 K": 87, "900 K": 63}, "c": {"300 K": -60, "600 K": 0, "900 K": 24}}, "undoped_conductivity_over_relaxation_time_1e18_per_ohm_m_s": {"300 K": 3.2, "600 K": 13, "900 K": 23}, "undoped_conductivity_over_relaxation_time_by_axis_1e18_per_ohm_m_s": {"a": {"300 K": 4.3, "600 K": 21, "900 K": 40}, "b": {"300 K": 0.22, "600 K": 0.85, "900 K": 1.5}, "c": {"300 K": 5.1, "600 K": 17, "900 K": 28}}, "undoped_carriers_of_each_sign_per_cm3": {"300 K": 1.1e+19, "600 K": 5.7e+19, "900 K": 1.2e+20}, "fermi_level_above_the_conduction_band_bottom_eV": {"300 K": [-0.02, -0.01, 0.05, 0.3], "600 K": [-0.02, -0.01, 0.03, 0.3], "900 K": [-0.01, -0.01, 0.03, 0.29]}, "conductivity_mass_in_electron_masses": {"300 K": [0.18, 0.18, 0.19, 0.36], "600 K": [0.21, 0.21, 0.22, 0.37], "900 K": [0.25, 0.25, 0.26, 0.39]}, "seebeck_mass_in_electron_masses": {"300 K": [1.1, 1.1, 1.1, 0.27], "600 K": [1.0, 1.0, 1.0, 0.42], "900 K": [0.89, 0.88, 0.86, 0.53]}, "highest_power_factor_over_relaxation_time_1e10_W_per_m_K2_s": {"300 K": 26, "600 K": 37, "900 K": 34}, "doping_at_that_power_factor_per_cm3": {"300 K": 1e+20, "600 K": 2e+20, "900 K": 4e+20}, "seebeck_coefficient_at_that_power_factor_microvolt_per_K": {"300 K": -119, "600 K": -111, "900 K": -90}, "gap_of_these_bands_eV": 0.05}, "ground_state": {"method": "r²SCAN", "program": "dft", "energy_above_hull_meV_per_atom": 3, "magnetic_order": "none"}, "notes_on_the_results": {"notes": ["The bands are r²SCAN's, corrected by a fit to HSE06's own levels at 66 k-points. Near the edges the fit misses a point that is left out of it by about 26 meV, on average.", "The bands have a gap of 0.05 eV, against next to no gap or overlap in r²SCAN with spin–orbit coupling. A narrow gap or an overlap can change much with the method, and these results with it.", "Within 0.3 eV of their bottom, the conduction bands have minima at a point near k = (0.5, 0.08, 0.22) (4 valleys), at a point near k = (0.43, 0.01, 0.01) (2 valleys, 0.06 eV higher), at a point near k = (0.42, 1, 0) (2 valleys, 0.07 eV higher) and at a point near k = (0, 1, 0.26) (2 valleys, 0.28 eV higher). Here k is in the reciprocal axes of the conventional cell. Near the valence band's top the fit misses one of HSE06's own levels by 55 meV. Valleys with a barrier of under 15 meV between them count as one.", "If the real crystal has a gap, even HSE06 may leave it too narrow or closed, since the structure was relaxed without one, which can move the bonds that set it.", "The undoped crystal's own electrons and holes change the coefficient by 10 μV/K or more up to 10¹⁹ per cm³ at 300 K, up to 10²⁰ at 600 K and up to 10²⁰ at 900 K, and the second set's often at heavier doping and lower temperature too. Those values hang on the gap, and on giving electrons and holes the same relaxation time.", "The values without an axis are for grains of all orientations side by side. It can conduct under 5% as well along b as it does at best, so the coefficient there is of little use, and a few carriers of the other sign can set it.", "The highest power factor is sought among the dopings of 10¹⁷ to 10²¹ per cm³ that give the coefficient the carriers' own sign, and leave the Fermi level within 0.5 eV of the gap. At 900 K its coefficient is under 100 μV/K in size, so the carriers' own conduction of heat would leave a poor thermoelectric.", "The remaining notes are on the crystal's structure and ground state.", "The ground state's bands, in r²SCAN, touch or overlap only slightly, and that functional can close a real gap."]}, "run_times": {"this_property": ["r²SCAN+SOC single point with band energies, 10 runs (8 atoms, 120 k-points): from 11 s (bands at 7 k-points) to 41 s (bands at 141 k-points) on 16 vCPUs (AMD EPYC), summing to 4.4 min.", "Gaussian-process model of a hybrid's correction to the bands, 5 runs: 3 to 5 s each on 4 vCPUs (AMD EPYC), summing to 18 s.", "HSE06+SOC single point with band energies, 4 runs (8 atoms, 36 k-points, light settings): from 88 s to 1.8 min (both of those: bands at 12 k-points) on 16 vCPUs (AMD EPYC), summing to 6.5 min.", "BoltzTraP2, band interpolation and Boltzmann transport (8 atoms, 7 bands, 679 irreducible k-points): 25 s on 4 vCPUs (AMD EPYC).", "BoltzTraP2, band interpolation and search for valleys (8 atoms, 7 bands, 679 irreducible k-points): 23 s on 4 vCPUs (AMD EPYC).", "Together these used 3.0 vCPU-hours."]}}